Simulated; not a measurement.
{"title": "SiHCl₂* → SiCl₂* + H*, at the two atoms of one dimer (Ge–SiHCl₂ and Ge–H) on Si(001)-2×1, with its top layer of Ge", "sort": "decomposition of an adsorbed fragment", "process": "epitaxy on Si from the vapour, or its doping, pretreatment or contamination", "equation": "SiHCl₂* → SiCl₂* + H*", "surface": "Si(001)-2×1, with its top layer of Ge: rows of dimers, eight to a cell. It is clean but for the reacting site. The site is the two atoms of one dimer (Ge and Ge), of which the first bears SiHCl₂ and the second H. In the equation, * marks a group on the surface.", "series": [{"series": "decomposition of an adsorbed fragment, as the reaction changes (crystal: Si; face: (001)-2×1; cover of the other sites: none; site: the two atoms of one dimer; other atom's group: H; top layers: with its top layer of Ge)", "what_changes": "the reaction", "here": "SiHCl₂* → SiCl₂* + H*, at the two atoms of one dimer (Ge–SiHCl₂ and Ge–H)"}, {"series": "decomposition of an adsorbed fragment, as the top layers change (reaction: SiHCl₂* → SiCl₂* + H*; crystal: Si; face: (001)-2×1; cover of the other sites: none; site: the two atoms of one dimer; other atom's group: H)", "what_changes": "the top layers", "here": "with its top layer of Ge, at the two atoms of one dimer (Ge–SiHCl₂ and Ge–H)"}], "method": {"slab": "The slab has 7 atomic layers, and was built at the bulk's r²SCAN+rVV10 lattice constants. Its lowest two layers are held, as is the underside's ending of H. The top's reconstruction and cover were chosen, and weren't tested against others. For this record DFT relaxed all but the 64 held atoms of the slab's 149 (Ge₁₆Si₉₇H₃₄Cl₂), in a periodic cell of 15.37 by 15.37 Å at 90° (2.36 nm²) that is 25 Å high.", "dft": "Plane-wave PAW DFT in our DFT code, with a cutoff of 510 eV (around which the plane waves fade out), the single k-point (0.25, 0.25), Gaussian smearing of 0.02 eV and a dipole correction. Structures were converged on r²SCAN+rVV10's own forces, to 0.03 eV/Å unless a doubt says otherwise, by our optimiser, in which a learned potential only chooses the next point. Each energy is then a single point with a search for lower electronic states, magnetic ones included. The values in HSE06-D3(BJ), rev-vdW-DF2 and RPBE are such single points on r²SCAN+rVV10's structures, and not those methods' own minima or saddles. RPBE has no dispersion term, so can put a state that dispersion binds, as it does a large adsorbed molecule, far too high.", "search": "Paths were searched with the potential PET-MAD (PET-MAD-S 1.6, learned from r²SCAN without spin), with D3(BJ) added. From 13 choices of reacting atoms it relaxed 100 poses with the bonds half made, tried to climb from 16 of them to saddles, and drove the bonds from 26 other starts, and found 6 paths, repeats included. The choices were of these sorts: the group's H moves to a surface Ge atom that is two bonds from its site, and its Si atom bonds to a surface Ge atom that is bonded to its site; the group's H moves to a surface Ge atom that is two bonds from its site, and its Si atom bonds to a surface Ge atom that is two bonds from its site; the group's H moves to a surface Ge atom that is two bonds from its site, and its Si atom bonds to a surface Ge atom that is three or more bonds from its site; the group's H moves to a surface Ge atom that is three or more bonds from its site, and its Si atom bonds to a surface Ge atom that is bonded to its site; the group's H moves to a surface Ge atom that is three or more bonds from its site, and its Si atom bonds to a surface Ge atom that is two bonds from its site; the group's H moves to a surface Ge atom that is three or more bonds from its site, and its Si atom bonds to a surface Ge atom that is three or more bonds from its site. 2 of the lowest paths were then tried in DFT. The record gives one that runs downhill from the gas if there is one, and otherwise the lowest, preferring those without side reactions. Each saddle has a negative curvature in DFT, and was followed down on both sides. A lower path, or another reaction altogether, may exist.", "zero_point_terms": "They are harmonic, from the vibrations of 11 atoms at and around the reacting bonds, with all the others held. Each is for r²SCAN+rVV10's own states, and needn't suit a method whose value is between others.", "warnings": "The optimiser's points go through the program's interface for dynamics, which can warn of a trajectory's energy whenever the search jumps to an unrelated structure. A real change of electronic state at a given structure shows against its single point, and is then listed as a doubt."}, "known_errors": ["This sort of step missed our check against measurements. Against a barrier that we estimated from the measured lifetime of SiH₃ on Si(001) and an assumed prefactor, with zero-point terms added and the lowest of our mechanisms, r²SCAN+rVV10 was 0.34 eV too low (36% of its size). On the same structures the error was 0.34 eV (37%) in HSE06-D3(BJ), 0.53 eV (56%) in rev-vdW-DF2, 0.40 eV (43%) in RPBE.", "In 94 random steps of this kind, a second search with two to four times the tries found a path more than 0.1 eV lower, or one with no barrier, in 6, where barriers averaged 1.0 eV. Six slower ones hadn't ended, and neither search can find a mechanism that wasn't among its routes.", "On our structures, mostly of non-metals, VASP's single points repeated 133 of r²SCAN+rVV10's barriers to 0.008 eV on average (1% of their mean size), and 159 reaction energies to 0.012 eV (1%). A finer k-mesh moved such values by under 0.01 eV on average (under 1%), and by 0.17 eV at most.", "Energies are electronic ones, extrapolated to no smearing, with no zero-point, thermal or entropy terms and no spin–orbit coupling. They hold for this slab and coverage, and the slab's size wasn't varied for this case."], "doubts": ["Some of these results are doubtful; see the notes after them."], "reacting_bonds": {"site_and_mechanism": "the group's H moves to a surface Ge atom that is two bonds from its site", "bonds_to_form": ["H149–Ge7"], "bonds_to_break": ["Si146–H149"]}, "outcome": "One saddle was found on the path.", "values": [{"quantity": "barrier", "definition": "The energy of the saddle less that of the surface before the step. The path itself starts 0.31 eV above the latter, and no barrier between those two was calculated.", "eV": {"r²SCAN+rVV10": 1.24, "HSE06-D3(BJ)": 1.33, "rev-vdW-DF2": 1.36, "RPBE": 1.33}, "agreement": "The slab's 3 methods with dispersion span 0.12 eV, or 10% of r²SCAN+rVV10's value.", "zero_point_term_to_add_eV": {"r²SCAN+rVV10": -0.1}}, {"quantity": "reverse barrier", "definition": "The energy of the saddle less that of the path's end.", "eV": {"r²SCAN+rVV10": 0.46, "HSE06-D3(BJ)": 0.49, "rev-vdW-DF2": 0.42, "RPBE": 0.32}, "agreement": "The slab's 3 methods with dispersion span 0.07 eV, or 15% of r²SCAN+rVV10's value.", "zero_point_term_to_add_eV": {"r²SCAN+rVV10": -0.07}}, {"quantity": "reaction energy", "definition": "The energy of the path's end less that of the surface before the step. It's negative where the step releases energy. The product is the minimum in which this path ends, and may not be the lowest.", "eV": {"r²SCAN+rVV10": 0.78, "HSE06-D3(BJ)": 0.84, "rev-vdW-DF2": 0.94, "RPBE": 1.0}, "agreement": "The slab's 3 methods with dispersion agree on the sign, and span 0.16 eV, or 21% of r²SCAN+rVV10's value. RPBE, without dispersion, has the same sign as r²SCAN+rVV10.", "zero_point_term_to_add_eV": {"r²SCAN+rVV10": -0.03}}, {"quantity": "reaction energy to the lowest product found", "definition": "The same equation's energy, to the lowest product of a separate search over sites and conformers, which was built by rule and relaxed by DFT. No path to that product was calculated. This case's series take this value. Its route or site, before it relaxed: the group's Si atom bridges to a Ge atom of the next dimer along the row, and what it loses takes that dimer's other atom. In it Ge15 is bonded to Si27, Si31, Si146 and Ge16; Ge16 is bonded to H149, Si28, Si32 and Ge15; Si146 is bonded to Cl148, Cl147, Ge11 and Ge15; H149 is bonded to Ge16.", "eV": {"r²SCAN+rVV10": -0.3, "HSE06-D3(BJ)": -0.24, "rev-vdW-DF2": -0.13, "RPBE": -0.15}, "agreement": "The slab's 3 methods with dispersion agree on the sign, and span 0.17 eV, or 57% of r²SCAN+rVV10's value. RPBE, without dispersion, has the same sign as r²SCAN+rVV10."}], "rate_constants": {"about": "log₁₀ of rates in s⁻¹ over one saddle at one site, by harmonic transition-state theory. Each takes its method's energies, and r²SCAN+rVV10's quantum vibrations of the atoms that the zero-point terms cover, with those under 50 cm⁻¹ raised to that. The spread is that of the methods with dispersion. It isn't the whole error, since tunnelling, other paths, anharmonic motion and the other atoms' entropy are left out. None is given where a barrier is too low for the theory, or from a molecule that the method binds by under 3kT. They haven't been checked against measurements, and aren't rates of growth or etching.", "tables": [{"of": "From the surface before the step over the saddle.", "rates": [{"celsius": 400, "log10_per_second": {"r²SCAN+rVV10": 4.5, "HSE06-D3(BJ)": 3.8, "rev-vdW-DF2": 3.6, "RPBE": 3.8}, "spread_in_decades": 0.9}, {"celsius": 600, "log10_per_second": {"r²SCAN+rVV10": 6.5, "HSE06-D3(BJ)": 5.9, "rev-vdW-DF2": 5.8, "RPBE": 6.0}, "spread_in_decades": 0.7}, {"celsius": 800, "log10_per_second": {"r²SCAN+rVV10": 7.8, "HSE06-D3(BJ)": 7.3, "rev-vdW-DF2": 7.2, "RPBE": 7.4}, "spread_in_decades": 0.6}, {"celsius": 1000, "log10_per_second": {"r²SCAN+rVV10": 8.7, "HSE06-D3(BJ)": 8.3, "rev-vdW-DF2": 8.2, "RPBE": 8.3}, "spread_in_decades": 0.5}]}, {"of": "Backwards from the path's end over the saddle.", "rates": [{"celsius": 400, "log10_per_second": {"r²SCAN+rVV10": 10.1, "HSE06-D3(BJ)": 9.8, "rev-vdW-DF2": 10.3, "RPBE": 11.1}, "spread_in_decades": 0.5}, {"celsius": 600, "log10_per_second": {"r²SCAN+rVV10": 10.8, "HSE06-D3(BJ)": 10.6, "rev-vdW-DF2": 11.0, "RPBE": 11.6}, "spread_in_decades": 0.4}, {"celsius": 800, "log10_per_second": {"r²SCAN+rVV10": 11.2, "HSE06-D3(BJ)": 11.1, "rev-vdW-DF2": 11.4, "RPBE": 11.9}, "spread_in_decades": 0.3}, {"celsius": 1000, "log10_per_second": {"r²SCAN+rVV10": 11.6, "HSE06-D3(BJ)": 11.4, "rev-vdW-DF2": 11.7, "RPBE": 12.1}, "spread_in_decades": 0.3}]}]}, "notes": ["The search met a form of the surface 0.10 eV below the one that it began from, and energies count from the lower. A state that doesn't share that form may be too high by about as much.", "rev-vdW-DF2's values are less sure, since the program warned of the saddle (changed order).", "RPBE's values are less sure, since the program warned of the saddle (changed order)."], "states": {"about": "All of these are r²SCAN+rVV10's, unless a key names another method. An atom's number is its place in the cell, and a bonded neighbour is any atom within about 1.3 times the sum of the covalent radii, which at a saddle can be a mere contact. Energies count from the surface before the step, with any arriving gas far away. An imaginary wavenumber is from DFT's curvature along a direction that the optimiser's model gave, so its size is a lower limit. Stiff vibrations are the harmonic ones above 1300 cm⁻¹, of the atoms around the reacting bonds alone. Bader's charges are left out where their basins were doubtful, and on a slab with covalent bonds between like atoms, where their signs can mislead. Löwdin's are on another scale, and are too positive by the electrons that their orbitals miss, as their mean shows. Atoms' moments are Hirshfeld's. A slab's gap and edges are those of the whole thin slab at its k-points, surface states and underside included, so they aren't the material's own. Those points omit Γ, so they can overstate even the slab's gap, and serve only to compare states. The dipole is the whole cell's, and is positive where its positive end is on top.", "in_order": [{"state": "the surface before the step", "is": "a minimum", "energy_eV": 0.0, "lengths_Å": {"H149–Ge7": 5.54, "Si146–H149": 1.48}, "stiff_vibrations_per_cm": [2237], "bonded_neighbours_Å": {"Ge7": "Si19 2.37, Si23 2.37, Ge8 2.51", "Ge8": "Si20 2.45, Si24 2.46, Ge7 2.51", "Si146": "H149 1.48, Cl148 2.07, Cl147 2.07, Ge11 2.37", "H149": "Si146 1.48"}, "loewdin_charges_e": {"Ge7": 0.19, "Ge8": -0.15, "Si146": 0.82, "H149": -0.06, "mean of all atoms": 0.04}, "gap_eV": {"r²SCAN+rVV10": 0.93, "HSE06-D3(BJ)": 1.35}, "band_edges_from_the_vacuum_eV": {"r²SCAN+rVV10": {"highest_filled": -5.34, "lowest_empty": -4.4}, "HSE06-D3(BJ)": {"highest_filled": -5.51, "lowest_empty": -4.16}}, "dipole_e_Å": -0.05}, {"state": "the path's start", "is": "a minimum", "energy_eV": 0.31, "lengths_Å": {"H149–Ge7": 4.92, "Si146–H149": 1.48}}, {"state": "the saddle", "is": "a saddle", "energy_eV": 1.24, "lengths_Å": {"H149–Ge7": 1.66, "Si146–H149": 2.08}, "angles_deg": {"Si146–H149–Ge7": 134}, "imaginary_wavenumber_per_cm": 672, "bonded_neighbours_Å": {"Ge7": "H149 1.66, Si23 2.38, Si19 2.41, Ge8 2.51", "Ge8": "Si20 2.38, Si24 2.38, Ge7 2.51", "Si146": "Cl147 2.06, Cl148 2.08, Ge11 2.39", "H149": "Ge7 1.66"}, "loewdin_charges_e": {"Ge7": 0.04, "Ge8": -0.01, "Si146": 0.68, "H149": -0.04, "mean of all atoms": 0.04}, "moments_muB": {"cell": 2.0, "Ge8": 0.54, "Si146": 0.35, "Ge7": 0.21}, "gap_eV": {"r²SCAN+rVV10": 0.52, "HSE06-D3(BJ)": 0.88}, "dipole_e_Å": -0.17}, {"state": "the path's end", "is": "a minimum", "energy_eV": 0.78, "lengths_Å": {"H149–Ge7": 1.54, "Si146–H149": 4.4}, "stiff_vibrations_per_cm": [2061], "bonded_neighbours_Å": {"Ge7": "H149 1.54, Si23 2.38, Si19 2.39, Ge8 2.51", "Ge8": "Si20 2.39, Si24 2.39, Ge7 2.51", "Si146": "Cl148 2.09, Cl147 2.09, Ge11 2.40", "H149": "Ge7 1.54"}, "loewdin_charges_e": {"Ge7": 0.06, "Ge8": -0.01, "Si146": 0.62, "H149": -0.01, "mean of all atoms": 0.04}, "moments_muB": {"cell": 0.0, "Si146": 0.56, "Ge8": -0.54}, "gap_eV": {"r²SCAN+rVV10": 0.75, "HSE06-D3(BJ)": 1.05}, "dipole_e_Å": -0.04}]}, "structures": {"about": "Positions in Å of the reacting groups and the atoms that hold them, with the vacuum along +z. The slab is periodic in its plane, so two bonded atoms may be printed a cell apart. The minima and saddles are r²SCAN+rVV10's.", "the path's start": "Ge7 8.33 3.81 14.96; Ge8 10.79 3.85 14.99; Ge11 8.40 7.72 14.99; Si19 7.77 1.80 13.81; Si20 11.46 1.93 13.76; Si23 7.77 5.78 13.76; Si24 11.44 5.79 13.76; Si146 7.34 8.08 17.07; Cl147 7.34 10.11 17.47; Cl148 5.37 7.45 16.99; H149 7.92 7.43 18.26", "the saddle": "Ge7 8.30 3.90 15.00; Ge8 10.81 3.88 15.01; Ge11 8.43 7.62 15.00; Si19 7.75 1.84 13.86; Si20 11.46 1.96 13.76; Si23 7.82 5.77 13.61; Si24 11.47 5.77 13.72; Si146 7.56 6.62 16.98; Cl147 8.16 7.46 18.77; Cl148 5.48 6.69 16.94; H149 7.86 4.64 16.42", "the path's end": "Ge7 8.30 3.81 15.02; Ge8 10.80 3.85 15.03; Ge11 8.40 7.71 14.96; Si19 7.77 1.83 13.80; Si20 11.46 1.95 13.75; Si23 7.76 5.75 13.76; Si24 11.44 5.77 13.76; Si146 7.29 8.19 17.03; Cl147 7.43 10.26 17.34; Cl148 5.26 7.75 16.89; H149 7.76 3.85 16.46"}, "notes_on_the_results": {"doubts": ["In at least one state a bare dimer is flat, with opposed spins, where the clean face's are buckled. ", "Another proposed path, which might be lower, came to nothing in DFT. A fragment took another site first.", "The total spin changes between the path's start and the saddle. The crossing between the spin states wasn't calculated, and may lie higher or slow the step.", "The total spin changes between the saddle and the path's end. The crossing between the spin states wasn't calculated, and may lie higher or slow the step.", "The program warned of the electronic state or energy of the saddle (changed order)."]}, "run_times": ["relaxations with the learned potential PET-MAD and D3(BJ) (149 atoms): 37 s on 8 vCPUs (AMD EPYC).", "r²SCAN+rVV10 relaxation in our DFT code, with the learned potential PET-MAD choosing the steps, 13 runs (149 to 151 atoms): 76 to 529 s each on 16 vCPUs (AMD EPYC, Intel Xeon).", "r²SCAN+rVV10 single point in our DFT code, with a search for lower electronic states, 22 runs (149 atoms): 108 to 834 s each on 16 vCPUs (AMD EPYC, Intel Xeon, Intel Xeon 6975P-C).", "search for the step's paths with the learned potential PET-MAD and D3(BJ) (149 atoms): 10,108 s on 16 vCPUs (AMD EPYC).", "r²SCAN+rVV10 search for saddles and their ends in our DFT code, with the learned potential PET-MAD choosing the steps, 2 runs (149 atoms): 3,807 to 13,745 s each on 16 vCPUs (AMD EPYC, Intel Xeon).", "rev-vdW-DF2 single point in our DFT code, with a search for lower electronic states, 3 runs (149 atoms): 73 to 187 s each on 16 vCPUs (AMD EPYC).", "RPBE single point in our DFT code, with a search for lower electronic states, 3 runs (149 atoms): 61 to 185 s each on 16 vCPUs (AMD EPYC, Intel Xeon).", "HSE06-D3(BJ) single point in our DFT code, with a search for lower electronic states (149 atoms): 25 s on one H100.", "rev-vdW-DF2 single points on 3 structures in our DFT code, with a search for lower electronic states (149 atoms): 541 s on 16 vCPUs (AMD EPYC).", "RPBE single points on 3 structures in our DFT code, with a search for lower electronic states (149 atoms): 653 s on 16 vCPUs (Intel Xeon).", "HSE06-D3(BJ) single points on 3 structures in our DFT code, with a search for lower electronic states (149 atoms): 6,064 s on 16 vCPUs (Intel Xeon).", "r²SCAN+rVV10 force constants by finite differences in our DFT code, 5 runs (149 atoms): 815 to 5,518 s each on 16 vCPUs (AMD EPYC, Intel Xeon).", "HSE06-D3(BJ) single point in our DFT code, with a search for lower electronic states, 2 runs (149 atoms): 713 to 1,683 s each on 16 vCPUs (AMD EPYC, Intel Xeon).", "search for the lowest product with the learned potential PET-MAD and D3(BJ) (149 atoms): 455 s on 16 vCPUs (AMD EPYC)."]}